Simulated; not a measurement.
{"formula": "BaRhF6", "space_group": "Fm-3m", "property": "magnetic ground state among collinear orders", "method": {"name": "r²SCAN", "program": "dft", "known_error": "On insulators without a U in our tests, it told rightly whether a magnet has a net moment or is an antiferromagnet in 124 of 135, missed measured ordered moments by 0.4 μB on average, and gave an order to 9 of 22 that really have none. Its competing phases and elements may have used any of our builds. Put on one zero, their energies agreed within 0.13 meV per atom in nine of ten, but about one magnetic run in fifty ended in another state."}, "notes": ["The moments are spins alone, and a site's is that within a sphere whose radius is about 0.4 of its atom's shortest bond. That holds only a third to three quarters of a 4d or 5d ion's spin."], "caution": "Some of these results are doubtful; see the notes after them.", "values": {"magnetic_order": "antiferromagnetic", "kind_of_order_is_decided_in_this_method": false, "net_moment_μB_per_formula_unit": 0.0, "site_moments_μB": {"Rh": [0.59, -0.59], "F": [0.06, -0.06, 0.0]}, "list_of_orders_from_another_structure_or_filling": [{"order": "the ground state's order (spins opposed in half of the Rh–Rh pairs at 6.34 Å and all at 6.36 Å)", "energy_meV_per_magnetic_atom": -0.8}, {"order": "parallel spins", "energy_meV_per_magnetic_atom": 0}, {"order": "spins opposed in all of the Rh–Rh pairs at 6.34 Å and none at 6.36 Å", "energy_meV_per_magnetic_atom": 0.0}]}, "structure": {"cell": {"a": 8.98}, "sites": [["Ba", "4a", 0, 0, 0], ["Rh", "4b", 0.5, 0.5, 0.5], ["F", "24e", 0.2869, 0, 0]], "relaxed_in": "r²SCAN", "starting_structure": "a calculated one from the Alexandria database"}, "ground_state": {"method": "r²SCAN", "program": "dft", "energy_above_hull_meV_per_atom": 95}, "notes_on_the_results": {"notes": ["By their coarse meshes of k-points, the list's energies can be several meV off.", "The runs in the list of orders had another structure, spin state or filling of the orbitals than the ground state, so their energies don't measure the coupling of its spins.", "The lowest orders that were compared lie within 1 meV per magnetic atom of each other, so in this method the crystal would order only below about 10 K, if at all, unless other pairs of spins couple more strongly.", "The crystal lies 95 meV per atom above another structure of this formula, one built by analogy with a form of BaIrF₆, in space group R-3.", "Another structure of this formula, one from the Materials Project in space group R-3m, lies 90 meV per atom below the crystal.", "The magnetic order is undecided, since the lowest states are too close to rank with confidence. One of them has a net moment of 1.0 μB per formula unit, and the values are for another. Spins are opposed in 2/3 of the Rh–Rh pairs at 6.35 Å and in none at 8.98 Å. The spins form alternating (100) layers, 4.5 Å apart. With its spins parallel, the net moment is 1.00 μB per formula unit, which counts the spin outside the spheres too.", "This is the lowest state found from 12 collinear starts. The list's distances and energies, per Rh, are from rougher runs with fewer k-points, on one structure close to the final one. With the two compared states relaxed and with the full k-points, this state lies 0.8 meV per Rh below parallel spins. The gap depends on the order: in r²SCAN and on the same k-points, another state, with a net moment of 1.0 μB per formula unit, has a gap that is 0.09 eV narrower.", "Parallel spins gain 146 meV per Rh on leaving the crystal's symmetry, under which the electrons share a degenerate level's orbitals equally. That comes from filling some of those orbitals rather than others, together with the distortion, and mostly from the filling if the atoms hardly move. The comparison of the orders allows for it.", "A distortion to a lower symmetry strains the crystal by up to 0.3% and shifts atoms by up to 0.04 Å, which is averaged out in the structure that is given. Before that averaging, Rh has 6 F (4 at 1.90 and 2 at 1.95 Å).", "Without a U, the gap in r²SCAN of a compound with moments on an open d shell can be several times too narrow.", "The ground state leaves out spin–orbit coupling, which is strong on Rh, and can change or remove the moments, and with them the order and any gap."]}}